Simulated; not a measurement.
{"formula": "LiEuGdTe3", "space_group": "C2/m", "property": "magnetic ground state among collinear orders", "method": {"name": "r²SCAN+rVV10", "program": "dft", "known_error": "On compounds whose moments are Eu's in our tests, it told rightly whether a magnet has a net moment or is an antiferromagnet in 40 of 65, gave a net moment to 25 of the 51 antiferromagnets, and gave moments to all 6 that have no magnetic order. Its competing phases and elements may have used any of our builds. Put on one zero, their energies agreed within 0.13 meV per atom in nine of ten, but about one magnetic run in fifty ended in another state."}, "notes": ["The moments are spins alone, and a site's is that within a sphere whose radius is about 0.4 of its atom's shortest bond.", "The values with spin–orbit coupling rest on a further run, with no atom moved and the spins started along c. All the others leave it out.", "r²SCAN can make the volume of a compound of divalent Eu 5% too small."], "caution": "Some of these results are doubtful; see the notes after them.", "structure": {"cell": {"a": 19.074, "b": 4.37, "c": 9.115, "beta": 104.02}, "sites": [["Li", "4i", 0.0116, 0, 0.7024], ["Eu", "4i", 0.3669, 0, 0.9324], ["Gd", "4i", 0.3334, 0, 0.4104], ["Te", "2a", 0, 0, 0], ["Te", "2d", 0, 0.5, 0.5], ["Te", "4i", 0.167, 0, 0.3498], ["Te", "4i", 0.1788, 0, 0.8313]], "relaxed_in": "r²SCAN+rVV10", "starting_structure": "a calculated one from the Open Quantum Materials Database"}, "values": {"magnetic_order": "antiferromagnetic", "kind_of_order_is_decided_in_this_method": false, "net_moment_μB_per_formula_unit": 0.0, "site_moments_μB": {"Eu": [6.9, -6.9], "Gd": [7.03, -7.03]}, "with_spin_orbit": {"sizes_of_spin_moments_μB": {"Eu": 6.86, "Gd": 7.01}}, "without_it_on_the_same_k_points": {"sizes_of_spin_moments_μB": {"Eu": 6.89, "Gd": 7.03}}, "list_of_orders": [{"order": "the ground state's order (spins opposed in all of the Eu–Eu pairs at 4.37 Å, half of the Gd–Gd pairs at 4.48 Å, none of the Eu–Eu pairs at 4.93 Å, all of the Eu–Gd pairs at 6.31 Å, all at 6.38 Å and all of the Eu–Eu pairs at 6.59 Å)", "energy_meV_per_magnetic_atom": -1.1}, {"order": "spins opposed in none of the Eu–Eu pairs at 4.37 Å, none of the Gd–Gd pairs at 4.48 Å, all of the Eu–Eu pairs at 4.93 Å, none of the Eu–Gd pairs at 6.31 Å, none at 6.38 Å and all of the Eu–Eu pairs at 6.59 Å", "energy_meV_per_magnetic_atom": -0.7}, {"order": "spins opposed in none of the Eu–Eu pairs at 4.37 Å, all of the Gd–Gd pairs at 4.48 Å, all of the Eu–Eu pairs at 4.93 Å, all of the Eu–Gd pairs at 6.31 Å, all at 6.38 Å and all of the Eu–Eu pairs at 6.59 Å", "energy_meV_per_magnetic_atom": -0.4}, {"order": "parallel spins", "energy_meV_per_magnetic_atom": 0}, {"order": "Eu opposed to Gd (spins opposed in none of the Eu–Eu pairs at 4.37 Å, none of the Gd–Gd pairs at 4.48 Å, none of the Eu–Eu pairs at 4.93 Å, all of the Eu–Gd pairs at 6.31 Å, all at 6.38 Å and none of the Eu–Eu pairs at 6.59 Å)", "energy_meV_per_magnetic_atom": 2.5}]}, "ground_state": {"method": "r²SCAN+rVV10", "program": "dft", "energy_above_hull_meV_per_atom": 26}, "notes_on_the_results": {"notes": ["By their coarse meshes of k-points, the list's energies can be several meV off.", "The magnetic order is undecided, since the lowest states are too close to rank with confidence. One of them has a net moment of 14.0 μB per formula unit, and the values are for another. Spins are opposed in all of the Eu–Eu pairs at 4.37 Å and in all of the Gd–Gd pairs at 4.37 Å. The spins form (110) layers 1.3 to 3.0 Å apart, two up and two down. The pairs that Te bridges at over 140° are Gd–Te–Gd at 6.17 Å (180°), all parallel; Eu–Te–Gd at 6.31 Å (161°) and 6.38 Å (169°), all opposed; and Eu–Te–Eu at 6.59 Å (180°), all opposed.", "This is the lowest state found from 26 collinear starts. The list's distances and energies, per Eu or Gd atom, are from rougher runs with fewer k-points, on the structure relaxed from parallel spins. With the full k-points, and relaxed only where that promised a gain, this state lies 0.8 meV per Eu or Gd atom below parallel spins. Relaxing this order promised next to no gain, so its structure is the one to which the parallel start relaxed. The list leaves out further states, from −0.3 up.", "r²SCAN puts europium's filled 4f states too high, which often closes a gap. In that functional the crystal's electrons nearly fill whole bands, so the real one may well be a semiconductor.", "Spin–orbit coupling takes the ground state's density of states at the Fermi level from 0.19 to 0.00 per eV per atom.", "r²SCAN+rVV10 can choose the wrong magnetic order in a metal."]}}